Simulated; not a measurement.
{"what": "The passage of one Co atom through hexagonal bilayer SiO₂ with no defect.", "series": ["Metals through hexagonal bilayer SiO₂ with no defect (the metal changes)", "Co through openings in hexagonal bilayer SiO₂ (the opening changes)", "Co through sheets with no defect (the sheet changes)"], "method": "Plane-wave PAW DFT in our DFT code, with a smooth cutoff about 540 eV, Gaussian smearing of 0.01 eV, a dipole correction and a search for lower electronic states at each minimum and top. Structures, and every value that names no other method, are from r²SCAN+rVV10 on Γ alone, at its own lattice constant. The values of HSE06+rVV10, rev-vdW-DF2, RPBE are single points at those structures, and not their own minima or saddles. HSE06's rVV10 has our DFT code's own fitted damping. RPBE has no dispersion. The periodic cell is neutral, with one guest, and the sheet free-standing, with no substrate, metal film or field. Energies are static, with no zero-point or thermal terms, and with collinear spin and no spin–orbit coupling.", "search": "The learned potential PET-MAD-S 1.6 proposed the structures: it dropped the atom on up to ten spots of each face (or of one, where they're alike) and put it at 16 random places in the sheet, all within 3.2 Å of the cell's middle, and relaxed 3 ways through, of which 2 had their minima relaxed in DFT. The minima and tops given here were then relaxed in r²SCAN+rVV10, with every atom free and the cell fixed, the tops by a climbing elastic band. The atom was also dropped on any of the usual sites that those lacked in r²SCAN+rVV10 itself. The path is the lowest over all those hops, which may be joined through copies by symmetry. Hops that looked far lower than the highest weren't climbed. No path was tried on which the atom stays behind in place of one of the sheet's, so a lower route may exist.", "lab_check": "The barriers are unchecked, as we found no measured one for a metal's passage through a known opening. Against related measurements, mostly on supported sheets or bulk crystals, r²SCAN+rVV10 missed two of our marks. Taking a top under the free atom's energy plus 0.3 eV as passable, it gave 4 of 5 reported outcomes (3 of them inferred with DFT's help), but not the only one that was blocked, Au at bilayer silica. For K on graphene it gave a binding 46% (0.46 eV) stronger, and a height just over 7% lower, than those on graphite, against marks of 25% and 7%. It met our marks on 6 bond lengths in graphene's holes (1.2% off on average; 4 are EXAFS fits of N-doped carbon powders) and on adatoms' sites and magnetism (5 of 6 right, but not Co's site).", "known_errors": "The search can miss a lower path or minimum. A second one, with other random starts and twice the effort, moved 5 of 58 random cases' barriers by over 0.1 eV: one down by 0.4 eV (53%), and four up by 8 to 14%. Another learned potential led DFT to a barrier over 0.1 eV lower in 2 of 27 (by 4 to 5%), and to such a deeper minimum in 1 of 28 (by 7% of its binding). Cells about twice as large moved 10 barriers by 0.05 eV on average (1.5% of their mean, but 45% of the smallest), and their binding energies by up to 7%, though the cases that depend most on the k-mesh weren't among them. In 4 cases VASP, on the same structures, differed by up to 0.02 eV in the barrier (at most 8%) and up to 0.13 eV in the binding energy (29% of that one).", "definitions": "A minimum counts if the guest has pulled none of the sheet's atoms from its place, or else only where no other was found. A landing is the lowest such one that an atom dropped from that side relaxed into, which can lie within the sheet, or at which the proposed paths stopped at over 2.6 Å from the middle on that side, if the way from there has the same top. A barrier is the path's top over that landing, so it leaves out the energy to get away again afterwards. The binding energy is the free atom's and the empty sheet's, less that of the deepest minimum that counts, which needn't lie on the path. A height is over the sheet's middle plane, as that lies about the atom. The solid metal is hcp Co.", "empty_sheet": {"cell": "Si28O56", "unstrained_lattice_constant_A": 5.262, "faces_are_alike": true, "widest_straight_channel_radius_to_the_nuclei_A": 2.62, "cell_moment_muB": {"r²SCAN+rVV10": 0.0, "HSE06+rVV10": 0.0, "rev-vdW-DF2": 0.0, "RPBE": 0.0}, "highest_filled_and_lowest_empty_level_from_the_upper_vacuum_eV": {"r²SCAN+rVV10": [-8.43, -2.34], "HSE06+rVV10": [-9.31, -2.25]}}, "free_atom_moment_muB": {"r²SCAN+rVV10": 3.0, "HSE06+rVV10": 3.0, "rev-vdW-DF2": 3.0, "RPBE": 3.0}, "energies": {"barrier_from_above_eV": {"r²SCAN+rVV10": 0.0, "HSE06+rVV10": 0.0, "rev-vdW-DF2": 0.01, "RPBE": 0.02}, "binding_energy_eV": {"r²SCAN+rVV10": 0.42, "HSE06+rVV10": -0.03, "rev-vdW-DF2": 0.12, "RPBE": -0.69}, "top_over_the_free_atom_eV": {"r²SCAN+rVV10": -0.33, "HSE06+rVV10": 0.09, "rev-vdW-DF2": -0.09, "RPBE": 0.68}, "top_over_the_deepest_minimum_eV": {"r²SCAN+rVV10": 0.08, "HSE06+rVV10": 0.06, "rev-vdW-DF2": 0.03, "RPBE": -0.01}, "deepest_minimum_over_the_solid_metal_eV": {"r²SCAN+rVV10": 4.48}, "top_over_the_solid_metal_eV": {"r²SCAN+rVV10": 4.56}}, "agreement": {"barrier_from_above": "The 4 functionals span 0.02 eV, and agree on the sign.", "binding_energy": "The 4 functionals span 1.11 eV (264% of r²SCAN+rVV10's value), and differ in sign.", "top_over_the_free_atom": "The 4 functionals span 1.01 eV (306% of r²SCAN+rVV10's value), and differ in sign."}, "landing_from_above": {"height_A": 0.68, "nearest_neighbours_A": {"O": [2.88, 2.88, 2.88], "Si": [3.17, 3.18, 3.18, 3.18, 3.19, 3.19]}, "guest_hirshfeld_moment_muB": 2.53, "guest_bader_charge_e": 0.16, "largest_move_of_a_sheet_atom_A": 0.14, "cell_moment_muB": {"r²SCAN+rVV10": 3.0, "HSE06+rVV10": 3.0, "rev-vdW-DF2": 3.0, "RPBE": 3.0}, "highest_filled_and_lowest_empty_level_from_the_upper_vacuum_eV": {"r²SCAN+rVV10": [-4.53, -3.5], "HSE06+rVV10": [-5.15, -3.21]}}, "deepest_minimum": {"height_A": 0.0, "nearest_neighbours_A": {"O": [2.52, 2.52], "Si": [3.06, 3.06, 3.06, 3.06]}, "guest_hirshfeld_moment_muB": 2.54, "guest_bader_charge_e": 0.15, "largest_move_of_a_sheet_atom_A": 0.09, "cell_moment_muB": {"r²SCAN+rVV10": 3.0, "HSE06+rVV10": 3.0, "rev-vdW-DF2": 3.0, "RPBE": 3.0}, "highest_filled_and_lowest_empty_level_from_the_upper_vacuum_eV": {"r²SCAN+rVV10": [-4.59, -3.45], "HSE06+rVV10": [-5.1, -3.16]}}, "top_of_the_path": {"height_A": 0.54, "nearest_neighbours_A": {"O": [2.85], "Si": [3.12, 3.13, 3.23, 3.24, 3.32, 3.33]}, "guest_hirshfeld_moment_muB": 2.53, "guest_bader_charge_e": 0.15, "largest_move_of_a_sheet_atom_A": 0.14, "cell_moment_muB": {"r²SCAN+rVV10": 3.0, "HSE06+rVV10": 3.0, "rev-vdW-DF2": 3.0, "RPBE": 3.0}, "highest_filled_and_lowest_empty_level_from_the_upper_vacuum_eV": {"r²SCAN+rVV10": [-4.54, -3.56], "HSE06+rVV10": [-5.21, -3.25]}, "energy_of_bending_the_sheet_alone_eV": 0.05}, "path": {"about": "From above to below, in r²SCAN+rVV10. Energies count from the landing from above, and the images' include the smearing's entropy.", "steps": [{"minimum_eV": 0.0, "height_A": 0.68, "nearest_neighbours_A": {"O": [2.88, 2.88, 2.88], "Si": [3.17, 3.18, 3.18, 3.18, 3.19, 3.19]}}, {"hop": "climbed", "top_eV": 0.0, "images_height_A": [0.68, 0.54, 0.02, -0.16, -0.68], "images_eV": [0.0, 0.0, -0.07, -0.05, 0.0], "images_cell_moment_muB": [3.0, 3.0, 3.0, 3.0, 3.0], "its_dips_relaxed": [{"minimum_eV": -0.08, "height_A": 0.01, "nearest_neighbours_A": {"O": [2.52, 2.53], "Si": [3.05, 3.06, 3.06, 3.06]}}]}, {"minimum_eV": 0.0, "height_A": -0.68, "nearest_neighbours_A": {"O": [2.88, 2.88, 2.88], "Si": [3.17, 3.18, 3.18, 3.18, 3.19, 3.19]}}]}, "structures": {"about": "Cartesian positions in Å, from r²SCAN+rVV10, of the guest and of 24 of the sheet's atoms about its way.", "cell": [[13.155, 4.557, 0.0], [-10.524, 9.114, 0.0], [0.0, 0.0, 18.0]], "empty": ["O 1.32 2.29 2.15", "O 1.31 2.26 -2.15", "O 2.62 0.00 2.15", "O 2.65 0.00 -2.15", "O -1.31 2.27 2.15", "O -1.32 2.29 -2.15", "Si -2.63 -1.52 1.61", "O -2.63 -1.52 0.00", "Si -2.63 -1.52 -1.61", "Si 0.00 -3.04 1.61", "O 0.00 -3.04 0.00", "Si 0.00 -3.04 -1.61", "O -1.31 -2.27 2.15", "O -1.32 -2.29 -2.15", "Si -2.63 1.52 1.61", "O -2.63 1.52 0.00", "Si -2.63 1.52 -1.61", "O -2.64 0.00 2.15", "O -2.62 0.00 -2.15", "Si 2.63 -1.52 1.61", "O 2.63 -1.52 0.00", "Si 2.63 -1.52 -1.61", "O 1.32 -2.29 2.15", "O 1.31 -2.26 -2.15"], "landing_from_above": ["Co 0.00 0.00 0.68", "O 1.39 2.41 2.15", "O 1.32 2.28 -2.15", "O 2.49 0.00 2.13", "O 2.65 0.00 -2.14", "O -1.25 2.16 2.13", "O -1.32 2.29 -2.14", "Si -2.64 -1.51 1.61", "O -2.67 -1.53 0.00", "Si -2.63 -1.52 -1.61", "Si 0.01 -3.05 1.61", "O 0.01 -3.09 0.00", "Si 0.00 -3.04 -1.61", "O -1.24 -2.16 2.13", "O -1.32 -2.29 -2.14", "Si -2.64 1.52 1.61", "O -2.68 1.53 0.00", "Si -2.64 1.52 -1.61", "O -2.78 0.00 2.15", "O -2.63 0.00 -2.15", "Si 2.63 -1.53 1.61", "O 2.66 -1.55 0.00", "Si 2.63 -1.52 -1.61", "O 1.39 -2.41 2.15", "O 1.32 -2.28 -2.15"], "deepest_minimum": ["Co -0.26 -0.45 0.00", "O 1.34 2.32 2.15", "O 1.34 2.31 -2.15", "O 2.60 -0.01 2.14", "O 2.60 -0.01 -2.14", "O -1.31 2.25 2.14", "O -1.31 2.25 -2.14", "Si -2.62 -1.51 1.62", "O -2.55 -1.50 0.00", "Si -2.62 -1.51 -1.63", "Si 0.00 -3.03 1.62", "O -0.03 -2.96 0.00", "Si 0.00 -3.03 -1.63", "O -1.29 -2.24 2.18", "O -1.29 -2.24 -2.19", "Si -2.64 1.53 1.61", "O -2.69 1.54 0.00", "Si -2.64 1.53 -1.61", "O -2.71 0.01 2.16", "O -2.70 0.01 -2.16", "Si 2.64 -1.52 1.61", "O 2.67 -1.56 0.00", "Si 2.64 -1.52 -1.61", "O 1.36 -2.35 2.16", "O 1.36 -2.34 -2.16"], "top_of_the_path": ["Co -0.06 -0.11 0.54", "O 1.38 2.38 2.15", "O 1.31 2.27 -2.14", "O 2.52 0.00 2.13", "O 2.66 0.00 -2.14", "O -1.26 2.18 2.13", "O -1.33 2.30 -2.14", "Si -2.64 -1.51 1.61", "O -2.66 -1.52 0.00", "Si -2.63 -1.52 -1.62", "Si 0.01 -3.04 1.61", "O 0.01 -3.06 0.00", "Si 0.00 -3.04 -1.62", "O -1.24 -2.16 2.13", "O -1.33 -2.30 -2.14", "Si -2.65 1.52 1.61", "O -2.68 1.53 0.00", "Si -2.64 1.52 -1.61", "O -2.78 0.00 2.16", "O -2.62 0.00 -2.15", "Si 2.64 -1.53 1.61", "O 2.66 -1.56 0.00", "Si 2.64 -1.52 -1.61", "O 1.39 -2.40 2.16", "O 1.31 -2.27 -2.15"]}, "run_times": ["relaxation with r²SCAN+rVV10 in our DFT code (12 atoms): 12 s on 8 vCPUs (AMD EPYC).", "starting structures, relaxed by the learned potential PET-MAD-S 1.6 (84 atoms): 62 s on 4 vCPUs (AMD EPYC).", "r²SCAN+rVV10 relaxations in our DFT code, with searches for lower electronic states, 8 runs (84 to 85 atoms): 29 to 900 s each on 16 vCPUs (AMD EPYC).", "a search for resting places and paths, by the learned potential PET-MAD-S 1.6 (85 atoms): 1,113 s on 8 vCPUs (AMD EPYC).", "r²SCAN+rVV10 climbing elastic band in our DFT code, with a search for lower electronic states at its top, 3 runs (85 atoms): 1,595 to 2,515 s each on 16 vCPUs (AMD EPYC).", "single points in our DFT code, with searches for lower electronic states, by r²SCAN+rVV10, rev-vdW-DF2, RPBE, 5 runs (1 to 85 atoms): 60 to 224 s each on 16 vCPUs (AMD EPYC).", "HSE06+rVV10 single point in our DFT code, started from r²SCAN+rVV10's, with searches for lower electronic states, 5 runs (1 to 85 atoms): 18 to 41 s each on one H200.", "single points in our DFT code, with searches for lower electronic states, by r²SCAN+rVV10 (84 atoms): 23 s on 16 vCPUs (AMD EPYC).", "r²SCAN+rVV10 relaxation of the solid metal in our DFT code (2 atoms): 16 s on 8 vCPUs (AMD EPYC)."]}